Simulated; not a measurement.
{"formula": "SrCaAg2P2", "space_group": "P-3m1", "property": "orbital make-up of the electronic states", "method": {"name": "r²SCAN, with Löwdin's projections of the states", "program": "our DFT code", "known_error": "In our tests on 61 crystals, our DFT code and VASP agreed within 0.05 eV on a centre and 1 point on a share nine times in ten, but another choice of orbitals often changes a share by 10 to 60% of itself, and typically moves a centre by 0.1 eV, or by 0.3 for an early metal's d and 0.7 for a metal's p."}, "notes": ["Our DFT code projects the states on free atoms' orbitals, made orthogonal by Löwdin's method, and our own script averages over energy, so counts and shares are approximate.", "A shell's centre is the mean energy of the middle 80% of its filled states, over all its element's atoms, and its marks are the means around their 10% and 90% points. Its count includes its share of the bonds, so a formally empty shell has one too.", "Energies are from the valence-band top, and states are counted down to −12 eV, or −17 for P 3p. A shell may have gaps between its marks, so its centre is a mean and needn't be a level. Weight in a distant band can pull a mark far out, and the centre too.", "The shares of the highest filled and the lowest empty state are means over any states that are degenerate with them. Those within 0.3 eV can differ, since a flatter band nearby can outweigh that state.", "The rest of the states lies in shells that aren't named, such as most elements' outer s, or in no orbital, as between the atoms. Most metals' empty p shells aren't projected on, so their neighbours' counts and shares take in part of that weight.", "The empty d shells of Sr and Ca are projected on for the shares, and not for the counts.", "The d shells of Sr and Ca are wide enough to take in part of the neighbours' states, so their weight in the filled states can be too high."], "structure": {"cell": {"a": 4.366, "c": 8.008}, "sites": [["Sr", "1a", 0, 0, 0], ["Ca", "1b", 0, 0, 0.5], ["Ag", "2d", "1/3", "2/3", 0.2678], ["P", "2d", "1/3", "2/3", 0.7399]], "relaxed_in": "r²SCAN", "starting_structure": "a calculated one from the Open Quantum Materials Database"}, "values": {"filled_shells": {"Ag 4d": {"electrons_per_atom": 9.8, "centre_eV": -5.73, "lower_mark_eV": -6.4, "upper_mark_eV": -4.3}, "P 3p": {"electrons_per_atom": 4.7, "centre_eV": -3.08, "lower_mark_eV": -6.2, "upper_mark_eV": -1.5}}, "shares_within_0.3_eV_of_the_valence_band_top_percent": {"P 3p": 71, "Ag 4d": 17, "Sr 4d": 4, "Ca 3d": 3, "the rest": 6}, "shares_within_0.3_eV_of_the_conduction_band_bottom_percent": {"Sr 4d": 45, "Ca 3d": 23, "P 3p": 7, "Ag 4d": 3, "the rest": 23}, "shares_of_the_highest_filled_state_percent": {"P 3p": 77, "Ag 4d": 18, "the rest": 5}, "shares_of_the_lowest_empty_state_percent": {"Sr 4d": 35, "Ca 3d": 28, "Ag 4d": 7, "P 3p": 7, "the rest": 23}}, "ground_state": {"method": "r²SCAN", "program": "our DFT code", "energy_above_hull_meV_per_atom": 11, "magnetic_order": "none"}, "notes_on_the_results": {"notes": ["The remaining notes are on the crystal's structure and ground state.", "At its size, the gap in r²SCAN is typically 20 to 40% too narrow, by our tests, and can be under half the real one."]}, "run_times": {"this_property": ["Our DFT code, r²SCAN single point with density of states, 2 runs (6 atoms, 256 k-points, 1,575-point k-mesh for the density of states): 8 s each on 16 vCPUs (AMD EPYC).", "Of these, the runs added for the analysis of the shells (methods run: r²SCAN) used 2.1 vCPU-minutes.", "Of these, the runs added for the analysis of the band edges (methods run: r²SCAN) used 2.1 vCPU-minutes.", "A calculation may also rest on runs that weren't added for it."]}}